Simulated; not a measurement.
{"formula": "AgIn3P2Te2", "space_group": "P-4m2", "property": "point defect", "of": {"defect": "N on Te's site"}, "method": {"name": "r²SCAN+rVV10 supercell at one k-point, searched from several starting structures in PBEsol, corrected for its size, and set against HSE06's band edges", "program": "VASP 6.6.1, with our DFT code for the band edges and the permittivity, and pydefect 0.10.1 for the correction", "known_error": "Twenty-four acceptors' levels were 0.26 eV from measured ones on average, and mostly too deep, and localised holes were up to 0.8 eV too deep; formation energies were 0.5 eV off for Schottky and Frenkel pairs, nearly all in halides, and a like calculation of neutral oxygen vacancies was 0.8 eV off."}, "notes": ["Charges from +1 to −1 were calculated, in a supercell of 48 atoms whose images lie 9.6 Å apart. There, at one mean-value k-point, away from Γ, VASP relaxed nine defect structures with PBEsol, and then, with r²SCAN+rVV10, the best at each charge that the defect held. A relaxation stops, often at its first step in the second functional, once it is predicted to gain under 4 meV more in the first or 8 meV in the second, and that gain is counted. One that runs out of steps may have up to 50 meV left. The size correction (after Kumagai and Oba) uses a static permittivity of 11.1 to 11.6 by axis, from our DFT code's perturbation theory with r²SCAN. That functional gives this crystal a direct gap of only 0.35 eV, so the permittivity is a rough one, from a coarse k-mesh that avoids the points of high symmetry.", "N₂ is taken as no richer than at 1000 K and 1 bar, and all else is at 0 K.", "Only the nearest neighbours are listed, so longer bonds may be left out.", "The remaining notes are on the crystal's structure and ground state.", "The ground state's two gaps alone don't show whether spin–orbit coupling has inverted the bands.", "r²SCAN+rVV10 puts Cu's and Ag's filled d levels too high, so such a compound's gap is typically 0.6 to 1.1 eV too narrow, and can close.", "With spin–orbit coupling a gap in r²SCAN+rVV10 is usually too narrow, unless the bands are inverted, so it needn't be nearer the real one than the gap without."], "caution": "Some of these results are doubtful; see the notes after them.", "structure": {"cell": {"a": 4.301, "c": 12.629}, "sites": [["Ag", "1a", 0, 0, 0], ["In", "1d", 0, 0, 0.5], ["In", "2f", 0.5, 0.5, 0.2755], ["P", "2g", 0, 0.5, 0.3877], ["Te", "2g", 0, 0.5, 0.8642]], "relaxed_in": "r²SCAN+rVV10", "starting_structure": "a calculated one, made by putting other elements into a structure from the Materials Project or the Crystallography Open Database and relaxing it with the learned potential PET-OMat"}, "values": {"host_band_gap_eV": 0.72, "stable_charges": [0, -1], "further_charges_may_be_stable": true, "transition_levels": [{"charges": "0/-1", "above_valence_band_eV": 0.35, "below_conduction_band_eV": 0.37, "kind": "hole localised at the defect"}], "formation_energy_with_fermi_level_at_valence_band_top_eV": {"0": 2.91, "-1": 3.27}, "formation_energy_with_fermi_level_in_mid_gap_eV": 2.9, "growth_for_these_energies": {"favours_the_defect": "most", "chemical_potentials_from_elements_at_0_K_eV": {"N": -1.03, "Te": -0.42}, "in_equilibrium_with": ["the phases into which the crystal would decompose, in its place", "elemental Ag", "N₂ gas at 1000 K and 1 bar", "solid AgInTe₂ from the Materials Project", "solid InTe (structure by analogy)"]}, "unpaired_electrons": {"0": 1, "-1": 0}}, "ground_state": {"method": "r²SCAN+rVV10", "program": "our DFT code", "energy_above_hull_meV_per_atom": 25, "magnetic_order": "none"}, "notes_on_the_results": {"notes": ["Aligned by the mean electrostatic potential, HSE06's valence-band top lies 0.27 eV below r²SCAN+rVV10's, and its conduction-band bottom 0.14 eV above r²SCAN+rVV10's, whose gap is 0.32 eV with the supercell's settings. These values leave out spin–orbit coupling, which narrows the ground state's gap by 0.12 eV. Unless it is said below, a deep level stays put while those edges move, so its depth changes by that edge's shift.", "At the level (0/−1) the hole is localised on and around one N (one with 2 Ag and 2 In neighbours). Its energy is taken from the orbital that it empties, in the distorted cell with that orbital filled, since r²SCAN would spread it out, and moves with the valence-band top from r²SCAN to HSE06. In our tests holes that spread this far over their neighbours came out 0.2 to 0.3 eV too deep in a cell of the usual size. It isn't known whether the defect can turn positive, since no starting structure put a second hole into the first one's distortion.", "At a charge of −1, it has 2 In at 2.11 Å and 2 Ag at 2.23 Å, where Te had 2 Ag at 2.75 Å and 2 In at 2.78 Å, and lies 0.4 Å off the site, and 2 Ag atoms have moved 0.8 Å towards the defect's site. At a charge of 0 the defect has the localised hole. 27% of its orbital is on one N, with 35% in all on two Ag and 20% in all on two Te nearby. The N's 2 bonds to In, of 2.11 Å, lengthen by 0.04 Å, and its 2 bonds to Ag, of 2.23 Å, shorten by 0.04 Å.", "These energies put the crystal 25 meV per atom above its competing phases of other formulas, which is within the functional's error, so it is taken as level with them, which narrows the chemical potentials' range or fixes them.", "The following capture's numbers are only for information, and aren't settled, since the carrier is loosely trapped, and in GaN such a one's emission came out 0.8 eV too low. At a charge of 0 the defect can capture an electron from the conduction-band bottom, which frees 0.37 eV. The atoms then move, by 1.9 amu^½ Å in mass-weighted distance, and give 0.12 eV to phonons, so the emission peaks at 0.26 eV. Of that relaxation, 0.04 eV is the correction for the cell's size, mostly for the ions' polarisation beyond it. The motion and its forces are only those within the cell. They relax too little within the cell for the phonons' energy to be told from noise, but by a classical estimate the band is 0.18 eV wide at half its height at 300 K. As it came, that energy is 43 meV, for a Huang–Rhys factor of 2.7, which is only for information. The two states' parabolas cross 0.14 eV up, which is the classical barrier to capture without light. Any error in HSE06's gap passes into these energies."]}, "run_times": {"this_property": ["Our DFT code, r²SCAN single point, 2 runs (8 atoms): 6 s (36 k-points) and 9 s (144 k-points) on 4 vCPUs (AMD EPYC 9R45).", "Our DFT code, r²SCAN single point with band energies, 4 runs (8 atoms): from 10 s (100 k-points, bands at 3 k-points) to 29 s (100 k-points, bands at 78 k-points) on 4 vCPUs (Intel Xeon), summing to 65 s.", "Our DFT code, HSE06 single point with band energies (8 atoms, 147 k-points, bands at 4 k-points): 2.3 min on 16 vCPUs (AMD EPYC).", "Our DFT code, HSE06 single point (8 atoms, 147 k-points): 84 s on 16 vCPUs (Intel Xeon).", "Our DFT code, r²SCAN DFPT permittivity and Born charges with their ground state (8 atoms, 36 k-points): 3.2 min on 4 vCPUs (Intel Xeon 6975P-C).", "Our DFT code, r²SCAN DFPT Γ-point phonons with their ground state (8 atoms, 36 k-points): 26 min on 4 vCPUs (Intel Xeon Platinum 8375C).", "pydefect, finite-size charge corrections, 14 runs: 2 to 3 s each on 4 vCPUs, summing to 29 s.", "Its runs, timed or not, include those on the perfect crystal, and any on an element, but not those behind its hull of competing phases."]}}